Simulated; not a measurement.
{"formula": "Ta2FeB2", "space_group": "Immm", "property": "relaxed structure and formation energy", "method": {"name": "r²SCAN", "program": "dft", "known_error": "On magnetic metals in our tests, it missed measured formation enthalpies by 0.08 eV per atom and volumes by 2% on average. Its competing phases and elements may have used any of our builds. Put on one zero, their energies agreed within 0.13 meV per atom in nine of ten, but about one magnetic run in fifty ended in another state."}, "notes": ["A learned potential took the relaxation's first steps, and DFT finished it. No distortion of lower symmetry was looked for, except any that an order of spins or orbitals brings, so the crystal may be unstable against one.", "The values with spin–orbit coupling rest on a further run, with no atom moved and the spins started along c. All the others leave it out.", "The hull is built from a list of measured and predicted phases of these elements, in the same method. Most of those were relaxed by a learned potential and then loosely by DFT, which in a few left the potential's cell as it was.", "In our tests the cohesive energies of 22 transition metals missed by 0.4 eV per atom on average, and a compound carries its elements' errors in proportion.", "The states at the Fermi level are averaged over about 0.1 eV.", "The formation energy is relative to bcc Ta, ferromagnetic bcc Fe and α-rhombohedral B.", "r²SCAN puts the magnetic metals Cr, Fe and Co too low in energy beside many of their compounds, so one that has been made can seem unstable, most of all where that element is among its competing phases. In our tests, the formation energies of CoSb, Co₂P, Zr₂Co, HfCo₂, FeGe, FeSi and Cr₃Si lay about 0.1 to 0.2 eV per atom above measured ones, but those of Pt's alloys with Cr or Fe (CrPt₃, FePt, FePt₃ and Fe₃Pt) lay about as far below.", "r²SCAN can give a metal moments that are too large, or that the real one lacks, and can choose the wrong order."], "values": {"formation_energy_eV_per_atom": -0.657, "energy_above_hull_meV_per_atom": 60, "cohesive_energy_eV_per_atom": 7.25, "band_gap_eV": 0.0, "states_at_fermi_level_per_eV_per_atom": 0.33, "unenhanced_sommerfeld_coefficient_mJ_per_K2_per_mol_of_atoms": 0.78, "density_g_per_cm3": 13.05, "volume_Å3_per_atom": 11.18, "magnetic_order": "ferromagnetic", "kind_of_order_is_decided_in_this_method": true, "net_moment_μB_per_formula_unit": 2.03, "formation_energy_with_spin_orbit_eV_per_atom": -0.658, "band_gap_with_spin_orbit_eV": 0.0, "states_at_fermi_level_with_spin_orbit_per_eV_per_atom": 0.34, "dimensions_of_bonding": 3, "is_polar": false, "nearest_neighbours_Å": {"B–B": 1.83, "Fe–B": 2.19, "Ta–B": 2.4}, "neighbours": {"Ta": "6 B (4 at 2.40 and 2 at 2.56 Å), 4 Fe (2 at 2.65 and 2 at 2.82 Å) and 7 Ta (4 at 2.94, 1 at 3.04 and 2 at 3.24 Å)", "Fe": "4 B at 2.19 Å and 8 Ta (4 at 2.65 and 4 at 2.82 Å)", "B": "1 B at 1.83 Å, 2 Fe at 2.19 Å and 6 Ta (4 at 2.40 and 2 at 2.56 Å)"}, "shortest_distances_of_other_pairs_Å": {"Fe–Fe": 3.24}, "lowest_mixture_of_other_formulas": [{"formula": "TaB", "space_group": "Cmcm", "share_of_atoms": 0.8, "formation_energy_eV_per_atom": -0.884, "structure_is_from": "the Materials Project"}, {"formula": "Fe", "share_of_atoms": 0.2}], "energy_above_that_mixture_meV_per_atom": 50}, "structure": {"cell": {"a": 3.243, "b": 4.761, "c": 7.241}, "sites": [["Ta", "4i", 0, 0, 0.29], ["Fe", "2b", 0, 0.5, 0.5], ["B", "4g", 0, 0.3081, 0]], "relaxed_in": "r²SCAN", "before_relaxation": {"source": "a calculated one from the Alexandria database", "space_group": "Immm", "cell": {"a": 3.268, "b": 4.705, "c": 7.252}, "sites": [["Ta", "4i", 0, 0, 0.2908], ["Fe", "2b", 0, 0.5, 0.5], ["B", "4g", 0, 0.2994, 0]]}}, "notes_on_the_results": {"notes": ["The crystal lies 60 meV per atom above another structure of this formula, in space group P4/mbm. That structure has a formation energy of −0.717 eV per atom and 11.2 Å³ per atom, and is listed with 20 atoms in its primitive cell. On its own mesh of k-points, that structure's gap is zero in r²SCAN."]}, "run_times": {"relaxation_and_ground_state": ["The learned potential PET-OMat, first guess at the structure, which DFT may not use (5 atoms): 8 s on 4 vCPUs (Intel Xeon).", "r²SCAN single point, 9 runs: from 6 s (5 atoms, 768 k-points, light settings) to 21 s (5 atoms, 1,920 k-points, spin-polarised) on 4 vCPUs (Intel Xeon), summing to 2.0 min.", "r²SCAN single point, 10 runs (spin-polarised): from 4 s (10 atoms, 384 k-points, light settings) to 27 s (20 atoms, 256 k-points, light settings) on 16 vCPUs, summing to 2.4 min.", "r²SCAN relaxation, 6 runs (spin-polarised): from 6 s (10 atoms, 336 k-points, 6 steps) to 43 s (20 atoms, 192 k-points, 6 steps) on 16 vCPUs, summing to 1.9 min.", "r²SCAN single point with band energies (5 atoms, 1,920 k-points, bands at 555 k-points, spin-polarised): 18 s on 16 vCPUs (Intel Xeon).", "r²SCAN single point with density of states (5 atoms, 360 k-points, 2,880-point k-mesh for the density of states, spin-polarised): 10 s on 16 vCPUs (Intel Xeon).", "r²SCAN+SOC single point with density of states (5 atoms, 360 k-points, 2,880-point k-mesh for the density of states): 23 s on 16 vCPUs (Intel Xeon).", "Together these used 91 vCPU-minutes."]}}